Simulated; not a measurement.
{"formula": "Ti3V3Pd2", "space_group": "R32", "property": "Bader charges", "method": {"name": "r²SCAN, with Bader's analysis of the density", "program": "our DFT code", "known_error": "In our tests on over 100 crystals, our DFT code's and VASP's mean charges of an element differed by 0.01 e in the median, and by about 0.3 e at most, in perchlorates, where our DFT code's match a calculation with all the electrons."}, "notes": ["A Bader charge is not an oxidation state: in a salt it's usually smaller, and in an alloy it also counts how the atoms share the space.", "Our own script averages the atoms' charges, and gives any maximum of the density on a bond between two like atoms of a non-metal or metalloid to those atoms.", "Electrons between the atoms, as in an electride, count as an atom's unless the density has a maximum there."], "caution": "The crystal's structure or ground state is in some doubt; see the notes after the results.", "structure": {"cell": {"a": 6.989, "c": 8.537}, "sites": [["Ti", "9d", 0.7446, 0, 0], ["V", "9e", 0.2439, 0, 0.5], ["Pd", "6c", 0, 0, 0.2458]], "relaxed_in": "r²SCAN", "starting_structure": "a calculated one from the Open Quantum Materials Database"}, "values": {"mean_charges_e": {"Ti": 1.04, "V": 0.31, "Pd": -2.03}, "mean_basin_volumes_Å3": {"Ti": 11.3, "V": 13.7, "Pd": 22.7}}, "ground_state": {"method": "r²SCAN", "program": "our DFT code", "energy_above_hull_meV_per_atom": 51, "magnetic_order": "antiferromagnetic"}, "notes_on_the_results": {"notes": ["The remaining notes are on the crystal's structure and ground state.", "Only some starts reach its moments, and DFT often gives such a metal moments that the real one lacks, so this one's may not be real."]}, "run_times": {"this_property": ["Our DFT code, r²SCAN single point with Bader charges (16 atoms, 7×7×7 k-mesh, spin-polarised): 48 s on 16 vCPUs (AMD EPYC)."]}}